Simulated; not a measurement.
{"formula": "Al5P3S3", "space_group": "Pmm2", "property": "Pockels effect", "method": {"name": "r²SCAN perturbation theory for χ⁽²⁾, the Raman tensors, the Born charges and the vibrations at Γ, in a clamped cell at 0 K and at low optical frequency", "program": "The DFT code for χ⁽²⁾, the Raman tensors and the refractive indices for the vibrations, the Born charges and the clamped permittivity for the crystal's structure, with our own scripts for combining those by Veithen, Gonze and Ghosez's formula", "known_error": "In our tests on ten bulk crystals with gaps over 1.5 eV in r²SCAN, a main entry was typically 16% from the measured one and 0.6 to 1.3 times it, but three or four times off against films of AlN and GaN, and other entries were rougher."}, "notes": ["r is in Voigt's notation, with x, y and z along a, b and c. Symmetry gives the entries that aren't listed, and all change sign in the inverted crystal.", "Each largest value is over all polarisations of the light and directions of the field. The field's sense, which isn't given, is the one that makes r positive, and its parts' signs follow that.", "A field E changes the refractive index n by −n³rE/2.", "The remaining notes are on the crystal's structure and ground state.", "The gap in r²SCAN is typically 20 to 30% too narrow, by our tests."], "values": {"largest_r_pm_per_V": 1.22, "largest_n3r_pm_per_V": 17.3, "largest_n3r_over_the_permittivity_along_the_field_pm_per_V": 1.97, "of_the_largest_r": {"light_polarised": "at θ = 49° from z and φ = 0° from x", "field": "at θ = 63° from z and φ = 0° from x", "electrons_part_pm_per_V": 1.47, "ions_part_pm_per_V": -0.25, "clamped_permittivity_along_the_field": 8.96, "vibrations_that_give_most": [{"frequency_cm-1": 448, "part_pm_per_V": -0.24, "kinetic_energy": "53% on Al and 47% on P"}, {"frequency_cm-1": 88, "part_pm_per_V": 0.21, "kinetic_energy": "77% on S, 12% on P and 11% on Al"}, {"frequency_cm-1": 355, "part_pm_per_V": -0.12, "kinetic_energy": "52% on S and 47% on Al"}]}, "of_the_largest_n3r_over_the_permittivity": {"light_polarised": "at θ = 59° from z and φ = 90° from x", "field": "at θ = 51° from z and φ = 90° from x", "refractive_index": 2.388, "r_pm_per_V": 1.14, "electrons_part_pm_per_V": 1.51, "ions_part_pm_per_V": -0.37, "clamped_permittivity_along_the_field": 7.89, "vibrations_that_give_most": [{"frequency_cm-1": 162, "part_pm_per_V": 0.19, "kinetic_energy": "66% on S, 24% on Al and 10% on P"}, {"frequency_cm-1": 509, "part_pm_per_V": -0.16, "kinetic_energy": "71% on Al and 24% on S"}]}, "r_pm_per_V": {"r51": -1.09, "r23": 1.09, "r42": 0.99, "r13": -0.79, "r33": -0.27}, "electrons_parts_pm_per_V": {"r51": -1.23, "r23": 1.38, "r42": 1.35, "r13": -1.21, "r33": -0.36}, "ions_parts_pm_per_V": {"r51": 0.14, "r23": -0.3, "r42": -0.36, "r13": 0.42, "r33": 0.1}, "refractive_indices_for_light_polarised": {"along a": 2.43, "along b": 2.381, "along c": 2.409}}, "structure": {"cell": {"a": 3.793, "b": 11.369, "c": 5.44}, "sites": [["Al", "1a", 0, 0, 0], ["Al", "2g", 0, 0.3432, 0.0155], ["Al", "2h", 0.5, 0.171, 0.5041], ["P", "1c", 0.5, 0, 0.2571], ["P", "2g", 0, 0.1739, 0.7588], ["S", "1b", 0, 0.5, 0.7837], ["S", "2h", 0.5, 0.336, 0.2645]], "relaxed_in": "r²SCAN", "starting_structure": "a calculated one from the Alexandria database"}, "ground_state": {"method": "r²SCAN", "program": "dft", "energy_above_hull_meV_per_atom": 11, "magnetic_order": "none"}, "notes_on_the_results": {"notes": ["The electrons' response keeps r²SCAN's own gap, which is about 2.0 eV on its k-mesh, though a mesh can miss the band edges. The cell is clamped, as above its acoustic resonances, so the part that a piezoelectric strain adds is left out.", "The product n³r is largest for about the same light and field as r.", "The structure was relaxed with older ones. The vibrations and the Born charges have the older ones too."]}, "run_times": {"this_property": ["r²SCAN DFPT Γ-point phonons, permittivity and Born charges with their ground state (11 atoms, 64 k-points, further k-points of its own for the field's response): 35 s on 16 vCPUs (AMD EPYC).", "r²SCAN DFPT Raman tensors and χ⁽²⁾ with their ground state (11 atoms, 60 k-points, further k-points of its own for the field's response): 74 s on 16 vCPUs (Intel Xeon).", "Together these used 29 vCPU-minutes."]}}